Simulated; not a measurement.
{"material": "amorphous Si₇₉Ge₂₁ oxide", "family": "silicate glasses and oxynitrides", "design": {"base": "Si", "second": "Ge", "second_percent": 21, "third": null, "third_percent": 0, "fourth": null, "fourth_percent": 0, "nitrogen": 0}, "nominal_atomic_percent": {"Ge": 7.0, "O": 66.67, "Si": 26.33}, "method": "The learned potential PET-MAD-S 1.6 cooled 6 melts of about 100 atoms (starting temperature 3900 to 4500 K) at 85 to 99 K/ps, with its pressure corrected to DFT's, to 45% of their starting temperature, and then to 300 K in a few ps. r²SCAN+rVV10 then relaxed each glass's atoms and volume at 0 K. Springs kept the hot anions from pairing. So fast a quench leaves more disorder than a real glass has, and the composition may really crystallise or unmix. VASP then calculated the cells in r²SCAN+rVV10 at one k-point, without spin. A cell counts as relaxed if no force is over 0.15 eV/Å. A learned potential proposes how the ions follow a strain or a field, and directions in which it slides are pinned. That can leave one cell's modulus a fifth too high. The moduli are Voigt's averages, an upper bound. Neighbours are counted within 1.32 times the cation's usual distance to its three nearest anions, and their means are over the cations. The mean bond length averages each kind of bond's median. The formation energy is from the elements' crystals and molecules, whose runs had their own cutoff and k-meshes, with no correction. The electrons' responses are plain r²SCAN's. The spectrum is of independent electrons on a finer mesh, with the empty bands raised by HSE06's shift. Tauc's line is fitted where α is 30,000 to 100,000 per cm, and no gap is given where it ends well below the cells' lowest transitions. The index is at 633 nm, from ε∞ in a finite field, with that spectrum's dispersion.", "check_against_measurements": {"summary": "Against measurements on dense films and bulk glasses of oxides and oxynitrides, this method's mean error, and its root-mean-square error in a change, were: density 1% low and 5% (45 cases); Young's modulus 18% low and 21% (29 cases); index 1% high and 3% (34 cases); dielectric constant κ 3% low and 37% (76 cases); Tauc gap 13% low and 23% (31 cases, and 1 with no value). Over amorphous materials of all sorts, they were 1% high and 2% for 50 bond lengths, and 1% high and 13% for 53 coordination numbers. No formation energy or thermal conductivity was compared.", "properties": {"density": {"bar": "met", "least_change_taken_as_resolved": "12%"}, "Young's modulus": {"bar": "missed, with an error in a change of 21% (23% among films), against a bar of 11% and 64% for predicting no change", "least_change_taken_as_resolved": "26%"}, "refractive index": {"bar": "missed, with an error in a change of 4.1% among films, against a bar of 3.5% and 19% for predicting no change", "least_change_taken_as_resolved": "7%"}, "dielectric constant κ": {"bar": "missed, with an error in a change of 37% (45% among films), against a bar of 15% and 90% for predicting no change", "least_change_taken_as_resolved": "45%"}, "Tauc gap": {"bar": "missed, with an error in a change of 23%, against a bar of 9% and 39% for predicting no change", "least_change_taken_as_resolved": "26%"}, "mean bond length": {"bar": "missed, with an error in a change of 2.7% among films, against a bar of 2% and 22% for predicting no change", "least_change_taken_as_resolved": "4%"}, "mean coordination number": {"bar": "missed, with an error in a change of 13% (15% among films), against a bar of 10% and 69% for predicting no change", "least_change_taken_as_resolved": "17%"}}}, "density_g_per_cm3": {"mean": 2.509, "standard_error": 0.055, "cells": 5}, "youngs_modulus_gpa": {"mean": 59.198, "standard_error": 1.134, "cells": 5}, "refractive_index": {"mean": 1.503, "standard_error": 0.009, "cells": 3}, "static_dielectric_constant": {"mean": 4.204, "standard_error": 0.083, "cells": 3}, "tauc_gap_ev": {"mean": 5.975, "standard_error": 0.242, "cells": 3}, "mean_coordination": {"mean": 4.012, "standard_error": 0.007, "cells": 5}, "mean_bond_length_angstrom": {"mean": 1.647, "standard_error": 0.001, "cells": 5}, "formation_energy_ev_per_atom": {"mean": -2.7, "standard_error": 0.004, "cells": 5}, "reuss_lower_bound_on_youngs_modulus_gpa": 51.605, "neighbours": {"Ge": {"O": {"number": 4.057, "median_distance_angstrom": 1.746}}, "O": {"Ge": {"number": 0.428, "median_distance_angstrom": 1.746}, "Si": {"number": 1.578, "median_distance_angstrom": 1.62}}, "Si": {"O": {"number": 4.0, "median_distance_angstrom": 1.62}}}, "spectrum": {"note": "Near and below the gap it includes the defect states that so fast a quench leaves.", "photon_energy_ev": [5.0, 5.5, 6.0, 6.5, 7.0, 7.5, 8.0, 8.5, 9.0], "epsilon_2": [0.003, 0.009, 0.007, 0.042, 0.128, 0.28, 0.42, 0.559, 0.64]}, "notes_on_the_results": {"remarks": ["Cell 2 gave no relaxation. The relaxation stalled.", "HSE06's highest filled and lowest empty levels at Γ, which may be a defect's, lie 6.48, 5.95, 4.89 eV apart in the cells. It puts the six levels on each side of the gap 1.33 eV further apart, on average, than r²SCAN does.", "Tauc's line is fitted to the cells' mean r²SCAN spectrum of independent electrons, raised by that much, where α is 30,000 to 100,000 cm⁻¹. α first reaches 10,000 cm⁻¹ at 6.60 eV and 100,000 cm⁻¹ at 8.00 eV.", "The cells' own indices are 1.496, 1.522, 1.492, and those cells' mean density is 2.581 g/cm³."]}, "run_times": ["melt and quench on the learned potential PET-MAD-S 1.6 (with VASP's single points, to correct its pressure), 6 runs (99 to 102 atoms): 5,044 to 9,309 s each on 4 vCPUs (AMD EPYC, Intel Xeon).", "r²SCAN+rVV10 relaxation in VASP, 6 runs (99 to 102 atoms): 549 to 30,292 s each on 16 vCPUs (AMD EPYC, Intel Xeon).", "r²SCAN response to a field in VASP, 3 runs (99 to 102 atoms): 1,469 to 1,930 s each on 16 vCPUs (AMD EPYC).", "r²SCAN response to a field in VASP (again, by damped steps, as the Born charges had missed their sum rule) (99 atoms): 2,339 s on 16 vCPUs (AMD EPYC).", "r²SCAN+rVV10 force constants in VASP, 3 runs (99 to 102 atoms): 1,141 to 1,911 s each on 16 vCPUs (AMD EPYC).", "r²SCAN+rVV10 elastic constants in VASP, 5 runs (99 to 102 atoms): 1,297 to 2,685 s each on 16 vCPUs (AMD EPYC, Intel Xeon).", "HSE06 levels in VASP, 3 runs (99 to 102 atoms): 192 to 245 s each on 16 vCPUs (AMD EPYC).", "r²SCAN optical spectrum in VASP, 3 runs (99 to 102 atoms): 673 to 955 s each on 16 vCPUs (AMD EPYC)."]}